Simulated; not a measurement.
{"material": "amorphous Al₀.₇Si₀.₃O₁.₂N₀.₃ on GaN", "family": "amorphous insulators on GaN and silicon carbide", "design": {"channel": "GaN", "host": "Al", "guest": "Si", "share": 0.3, "nitrogen": 0.2}, "what": "one periodic stack of amorphous Al₀.₇Si₀.₃O₁.₂N₀.₃ and GaN(0001), with two interfaces", "formula": "Al37Ga120H18N137O71Si16", "method": "Quenched from the melt with the learned potential PET-MAD, and partly relaxed in r²SCAN with the channel's inner planes held. The barriers use this stack's line-up, HSE06 edges for the channel, and dielectric-dependent PBE0 edges for the vibrating glass. The channel is two mirrored halves, whose backs are capped with hydrogen and face each other across a gap.", "check_against_measurements": {"summary": "Barriers for holes were compared with 18 photoemission values from three groups, mostly of simple oxides on GaN. A change of insulator within one group's values was 0.63 eV off, against 1.03 eV for predicting no change, but among the metal oxides alone it was hardly better than predicting no change. Barriers for electrons failed the same check (1.6 eV off, no better than no change), and oxynitrides, the interface's own dipole and the other properties are unchecked.", "properties": {"barrier for holes": {"bar": "missed, with an error in a change of 0.63 eV, where 0.5 was allowed and predicting no change gives 1.03", "least_change_taken_as_resolved": "0.65 eV"}}, "failed": {"barrier for electrons": "an error in a change of 1.63 eV, against a bar of 0.50 and 1.60 for predicting no change"}}, "known_limit": "Against 12 measured cases on GaN and SiC, ten of this method's conduction edges were within about 0.8 eV, as often high as low. MgO's was about 3 eV too low, and that of an oxide of Al and Ti 1.5 eV too high. So a change in the barrier for electrons between insulators was no better than predicting none.", "caveats": ["By our own rule, a cell is partly crystallised if its cations' strongest Bragg peak is over half a perfect crystal's. Glassy ones have 0.15 to 0.4 of it, and some lie between.", "The hybrid's gaps of these glasses can miss those of real films by about 2 eV either way. Silica's is 9.9 eV against a measured 8.9 (Afanas'ev and Stesmans, 2000), and MgO's barriers on GaN are 2.3 eV for holes and 0.1 for electrons, against a measured 1.2 and 2.8 (Supardan and colleagues, 2019)."], "against_photoemission": "This very pair wasn't compared. In the check's Al₂O₃ on GaN, the insulator's conduction edge over the channel's valence edge is 0.13 eV above the median of 3 series of measurements (whose values span 0.8 eV), and the barrier for holes is within 0.1 eV of the median of 2 series of measurements (whose values span 0.8 eV). Nitrogen moves the valence edge, and this design may miss by another amount.", "quench_ps": 13.8, "partly_crystallised": false, "strongest_bragg_peak_of_the_cations": 0.19, "barriers_ev": {"electrons": 2.551, "holes": 0.765}, "r2scan_gap_at_one_k_point_ev": 1.063, "largest_force_left_ev_angstrom": 0.025, "structure_from_learned_potential": {"lattice_angstrom": [[9.567, 5.524, 0.0], [-9.567, 5.524, 0.0], [0.0, 0.0, 46.466]], "sites_fractional": [["Ga", 0.0066, 0.4935, 0.6075], ["Ga", 0.1722, 0.8289, 0.604], ["Ga", 0.0024, 0.0088, 0.6033], ["Ga", 0.181, 0.3428, 0.6035], ["Ga", 0.3384, 0.6671, 0.6014], ["Ga", 0.3238, 0.148, 0.6109], ["Ga", 0.5114, 0.5012, 0.6039], ["Ga", 0.6721, 0.8318, 0.6008], ["Ga", 0.5045, 0.0037, 0.6042], ["Ga", 0.6651, 0.3327, 0.6035], ["Ga", 0.8381, 0.6663, 0.5986], ["Ga", 0.8311, 0.1665, 0.6023], ["N", 0.1668, 0.6601, 0.5902], ["N", 0.3362, 0.9982, 0.5906], ["N", 0.1728, 0.1699, 0.5922], ["N", 0.3466, 0.5057, 0.589], ["N", 0.505, 0.8372, 0.5902], ["N", 0.4908, 0.3229, 0.5921], ["N", 0.6707, 0.665, 0.5871], ["N", 0.8361, 0.0031, 0.5888], ["N", 0.6671, 0.1674, 0.5893], ["N", 0.8397, 0.4968, 0.5897], ["N", 0.0091, 0.8422, 0.5906], ["N", 0.0054, 0.3304, 0.591], ["Ga", 0.1654, 0.6651, 0.5481], ["Ga", 0.334, 0.0012, 0.5487], ["Ga", 0.169, 0.1675, 0.549], ["Ga", 0.3356, 0.5007, 0.5474], ["Ga", 0.5005, 0.8345, 0.5477], ["Ga", 0.4975, 0.3308, 0.5493], ["Ga", 0.666, 0.6655, 0.5463], ["Ga", 0.8341, 0.0008, 0.5472], ["Ga", 0.6663, 0.1667, 0.5476], ["Ga", 0.8344, 0.4981, 0.5479], ["Ga", 0.0023, 0.8356, 0.5478], ["Ga", 0.001, 0.3339, 0.5485], ["N", 0.0, 0.5, 0.5342], ["N", 0.1667, 0.8333, 0.5342], ["N", 0.0, 0.0, 0.5342], ["N", 0.1667, 0.3333, 0.5342], ["N", 0.3333, 0.6667, 0.5342], ["N", 0.3333, 0.1667, 0.5342], ["N", 0.5, 0.5, 0.5342], ["N", 0.6667, 0.8333, 0.5342], ["N", 0.5, 0.0, 0.5342], ["N", 0.6667, 0.3333, 0.5342], ["N", 0.8333, 0.6667, 0.5342], ["N", 0.8333, 0.1667, 0.5342], ["Ga", 0.0, 0.5, 0.492], ["Ga", 0.1667, 0.8333, 0.492], ["Ga", 0.0, 0.0, 0.492], ["Ga", 0.1667, 0.3333, 0.492], ["Ga", 0.3333, 0.6667, 0.492], ["Ga", 0.3333, 0.1667, 0.492], ["Ga", 0.5, 0.5, 0.492], ["Ga", 0.6667, 0.8333, 0.492], ["Ga", 0.5, 0.0, 0.492], ["Ga", 0.6667, 0.3333, 0.492], ["Ga", 0.8333, 0.6667, 0.492], ["Ga", 0.8333, 0.1667, 0.492], ["N", 0.1667, 0.6667, 0.4783], ["N", 0.3333, 1.0, 0.4783], ["N", 0.1667, 0.1667, 0.4783], ["N", 0.3333, 0.5, 0.4783], ["N", 0.5, 0.8333, 0.4783], ["N", 0.5, 0.3333, 0.4783], ["N", 0.6667, 0.6667, 0.4783], ["N", 0.8333, 1.0, 0.4783], ["N", 0.6667, 0.1667, 0.4783], ["N", 0.8333, 0.5, 0.4783], ["N", 0.0, 0.8333, 0.4783], ["N", 1.0, 0.3333, 0.4783], ["Ga", 0.1667, 0.6667, 0.4361], ["Ga", 0.3333, 1.0, 0.4361], ["Ga", 0.1667, 0.1667, 0.4361], ["Ga", 0.3333, 0.5, 0.4361], ["Ga", 0.5, 0.8333, 0.4361], ["Ga", 0.5, 0.3333, 0.4361], ["Ga", 0.6667, 0.6667, 0.4361], ["Ga", 0.8333, 1.0, 0.4361], ["Ga", 0.6667, 0.1667, 0.4361], ["Ga", 0.8333, 0.5, 0.4361], ["Ga", 0.0, 0.8333, 0.4361], ["Ga", 1.0, 0.3333, 0.4361], ["N", 0.0, 0.5, 0.4224], ["N", 0.1667, 0.8333, 0.4224], ["N", 0.0, 0.0, 0.4224], ["N", 0.1667, 0.3333, 0.4224], ["N", 0.3333, 0.6667, 0.4224], ["N", 0.3333, 0.1667, 0.4224], ["N", 0.5, 0.5, 0.4224], ["N", 0.6667, 0.8333, 0.4224], ["N", 0.5, 0.0, 0.4224], ["N", 0.6667, 0.3333, 0.4224], ["N", 0.8333, 0.6667, 0.4224], ["N", 0.8333, 0.1667, 0.4224], ["Ga", 0.0, 0.5, 0.3803], ["Ga", 0.1667, 0.8333, 0.3803], ["Ga", 0.0, 0.0, 0.3803], ["Ga", 0.1667, 0.3333, 0.3803], ["Ga", 0.3333, 0.6667, 0.3803], ["Ga", 0.3333, 0.1667, 0.3803], ["Ga", 0.5, 0.5, 0.3803], ["Ga", 0.6667, 0.8333, 0.3803], ["Ga", 0.5, 0.0, 0.3803], ["Ga", 0.6667, 0.3333, 0.3803], ["Ga", 0.8333, 0.6667, 0.3803], ["Ga", 0.8333, 0.1667, 0.3803], ["N", 0.1667, 0.6667, 0.3665], ["N", 0.3333, 1.0, 0.3665], ["N", 0.1667, 0.1667, 0.3665], ["N", 0.3333, 0.5, 0.3665], ["N", 0.5, 0.8333, 0.3665], ["N", 0.5, 0.3333, 0.3665], ["N", 0.6667, 0.6667, 0.3665], ["N", 0.8333, 1.0, 0.3665], ["N", 0.6667, 0.1667, 0.3665], ["N", 0.8333, 0.5, 0.3665], ["N", 0.0, 0.8333, 0.3665], ["N", 1.0, 0.3333, 0.3665], ["H", 0.3333, 1.0, 0.3445], ["H", 0.1667, 0.1667, 0.3445], ["H", 0.3333, 0.5, 0.3445], ["H", 0.5, 0.8333, 0.3445], ["H", 0.6667, 0.6667, 0.3445], ["H", 0.6667, 0.1667, 0.3445], ["H", 0.8333, 0.5, 0.3445], ["H", 0.0, 0.8333, 0.3445], ["H", 1.0, 0.3333, 0.3445], ["Ga", 0.9982, 0.4986, 0.9991], ["Ga", 0.1611, 0.8325, 0.0026], ["Ga", 0.0066, 0.0018, 0.998], ["Ga", 0.1708, 0.3343, 0.0026], ["Ga", 0.3357, 0.6746, 0.9982], ["Ga", 0.3366, 0.1741, 0.0005], ["Ga", 0.5083, 0.5063, 0.9994], ["Ga", 0.6683, 0.8393, 0.0011], ["Ga", 0.5004, 0.0038, 0.0009], ["Ga", 0.6657, 0.334, 0.0039], ["Ga", 0.8348, 0.6735, 0.0024], ["Ga", 0.8384, 0.1668, 0.0001], ["N", 0.1665, 0.6643, 0.0129], ["N", 0.3331, 0.0036, 0.013], ["N", 0.1704, 0.1693, 0.015], ["N", 0.3391, 0.5082, 0.0114], ["N", 0.4981, 0.8361, 0.0143], ["N", 0.5013, 0.3379, 0.0151], ["N", 0.6671, 0.6729, 0.0146], ["N", 0.8389, 0.0022, 0.0131], ["N", 0.6694, 0.1657, 0.0141], ["N", 0.8352, 0.5035, 0.0137], ["N", 0.0006, 0.8363, 0.0159], ["N", 0.0029, 0.3358, 0.0143], ["Ga", 0.1668, 0.6655, 0.0556], ["Ga", 0.3335, 0.0011, 0.0559], ["Ga", 0.1665, 0.1659, 0.0563], ["Ga", 0.3348, 0.5018, 0.0553], ["Ga", 0.4995, 0.8332, 0.0561], ["Ga", 0.4993, 0.3339, 0.0566], ["Ga", 0.6664, 0.6674, 0.0563], ["Ga", 0.835, 0.0004, 0.0555], ["Ga", 0.6674, 0.1657, 0.0563], ["Ga", 0.8347, 0.5012, 0.0562], ["Ga", 0.0, 0.8346, 0.0568], ["Ga", 0.0001, 0.3336, 0.0561], ["N", 0.0, 0.5, 0.0697], ["N", 0.1667, 0.8333, 0.0697], ["N", 0.0, 0.0, 0.0697], ["N", 0.1667, 0.3333, 0.0697], ["N", 0.3333, 0.6667, 0.0697], ["N", 0.3333, 0.1667, 0.0697], ["N", 0.5, 0.5, 0.0697], ["N", 0.6667, 0.8333, 0.0697], ["N", 0.5, 0.0, 0.0697], ["N", 0.6667, 0.3333, 0.0697], ["N", 0.8333, 0.6667, 0.0697], ["N", 0.8333, 0.1667, 0.0697], ["Ga", 0.0, 0.5, 0.1118], ["Ga", 0.1667, 0.8333, 0.1118], ["Ga", 0.0, 0.0, 0.1118], ["Ga", 0.1667, 0.3333, 0.1118], ["Ga", 0.3333, 0.6667, 0.1118], ["Ga", 0.3333, 0.1667, 0.1118], ["Ga", 0.5, 0.5, 0.1118], ["Ga", 0.6667, 0.8333, 0.1118], ["Ga", 0.5, 0.0, 0.1118], ["Ga", 0.6667, 0.3333, 0.1118], ["Ga", 0.8333, 0.6667, 0.1118], ["Ga", 0.8333, 0.1667, 0.1118], ["N", 0.1667, 0.6667, 0.1256], ["N", 0.3333, 1.0, 0.1256], ["N", 0.1667, 0.1667, 0.1256], ["N", 0.3333, 0.5, 0.1256], ["N", 0.5, 0.8333, 0.1256], ["N", 0.5, 0.3333, 0.1256], ["N", 0.6667, 0.6667, 0.1256], ["N", 0.8333, 1.0, 0.1256], ["N", 0.6667, 0.1667, 0.1256], ["N", 0.8333, 0.5, 0.1256], ["N", 0.0, 0.8333, 0.1256], ["N", 1.0, 0.3333, 0.1256], ["Ga", 0.1667, 0.6667, 0.1677], ["Ga", 0.3333, 1.0, 0.1677], ["Ga", 0.1667, 0.1667, 0.1677], ["Ga", 0.3333, 0.5, 0.1677], ["Ga", 0.5, 0.8333, 0.1677], ["Ga", 0.5, 0.3333, 0.1677], ["Ga", 0.6667, 0.6667, 0.1677], ["Ga", 0.8333, 1.0, 0.1677], ["Ga", 0.6667, 0.1667, 0.1677], ["Ga", 0.8333, 0.5, 0.1677], ["Ga", 0.0, 0.8333, 0.1677], ["Ga", 1.0, 0.3333, 0.1677], ["N", 0.0, 0.5, 0.1815], ["N", 0.1667, 0.8333, 0.1815], ["N", 0.0, 0.0, 0.1815], ["N", 0.1667, 0.3333, 0.1815], ["N", 0.3333, 0.6667, 0.1815], ["N", 0.3333, 0.1667, 0.1815], ["N", 0.5, 0.5, 0.1815], ["N", 0.6667, 0.8333, 0.1815], ["N", 0.5, 0.0, 0.1815], ["N", 0.6667, 0.3333, 0.1815], ["N", 0.8333, 0.6667, 0.1815], ["N", 0.8333, 0.1667, 0.1815], ["Ga", 0.0, 0.5, 0.2236], ["Ga", 0.1667, 0.8333, 0.2236], ["Ga", 0.0, 0.0, 0.2236], ["Ga", 0.1667, 0.3333, 0.2236], ["Ga", 0.3333, 0.6667, 0.2236], ["Ga", 0.3333, 0.1667, 0.2236], ["Ga", 0.5, 0.5, 0.2236], ["Ga", 0.6667, 0.8333, 0.2236], ["Ga", 0.5, 0.0, 0.2236], ["Ga", 0.6667, 0.3333, 0.2236], ["Ga", 0.8333, 0.6667, 0.2236], ["Ga", 0.8333, 0.1667, 0.2236], ["N", 0.1667, 0.6667, 0.2374], ["N", 0.3333, 1.0, 0.2374], ["N", 0.1667, 0.1667, 0.2374], ["N", 0.3333, 0.5, 0.2374], ["N", 0.5, 0.8333, 0.2374], ["N", 0.5, 0.3333, 0.2374], ["N", 0.6667, 0.6667, 0.2374], ["N", 0.8333, 1.0, 0.2374], ["N", 0.6667, 0.1667, 0.2374], ["N", 0.8333, 0.5, 0.2374], ["N", 0.0, 0.8333, 0.2374], ["N", 1.0, 0.3333, 0.2374], ["H", 0.3333, 1.0, 0.2593], ["H", 0.1667, 0.1667, 0.2593], ["H", 0.3333, 0.5, 0.2593], ["H", 0.5, 0.8333, 0.2593], ["H", 0.6667, 0.6667, 0.2593], ["H", 0.6667, 0.1667, 0.2593], ["H", 0.8333, 0.5, 0.2593], ["H", 0.0, 0.8333, 0.2593], ["H", 1.0, 0.3333, 0.2593], ["Al", 0.6646, 0.1808, 0.6605], ["N", 0.198, 0.358, 0.7365], ["O", 0.2019, 0.1756, 0.9083], ["O", 0.2015, 0.5677, 0.8648], ["O", 0.8063, 0.8469, 0.8203], ["O", 0.3609, 0.0791, 0.8647], ["O", 0.1595, 0.3273, 0.8029], ["O", 0.5154, 0.887, 0.9121], ["Al", 0.0569, 0.7514, 0.8222], ["O", 0.4653, 0.5426, 0.8792], ["Al", 0.9428, 0.3872, 0.89], ["Si", 0.2159, 0.2547, 0.8241], ["O", 0.9491, 0.3114, 0.7709], ["Si", 0.5164, 0.8586, 0.9465], ["O", 0.0145, 0.0786, 0.7208], ["Al", 0.7147, 0.6362, 0.9377], ["Si", 0.4154, 0.6404, 0.7906], ["O", 0.4942, 0.104, 0.8106], ["N", 0.7043, 0.2272, 0.6996], ["O", 0.8891, 0.3167, 0.8551], ["O", 0.7964, 0.1459, 0.6429], ["O", 0.115, 0.0893, 0.8244], ["Si", 0.3107, 0.1718, 0.6821], ["Al", 0.8444, 0.5132, 0.6525], ["O", 0.3827, 0.3198, 0.8196], ["Al", 0.76, 0.6739, 0.8267], ["O", 0.4964, 0.2522, 0.9109], ["Si", 0.1964, 0.9125, 0.6699], ["O", 0.8848, 0.5123, 0.8799], ["N", 0.2591, 0.9372, 0.9123], ["Al", 0.3302, 0.1218, 0.9009], ["O", 0.7381, 0.6667, 0.8656], ["Al", 0.5889, 0.6927, 0.6652], ["N", 0.0515, 0.007, 0.9594], ["O", 0.5523, 0.7951, 0.7882], ["O", 0.9648, 0.0115, 0.6452], ["Si", 0.5314, 0.8992, 0.8771], ["N", 0.7333, 0.9606, 0.7227], ["O", 0.9275, 0.7532, 0.9127], ["O", 0.5637, 0.3176, 0.777], ["Al", 0.8224, 0.4252, 0.842], ["O", 0.3701, 0.8318, 0.8621], ["O", 0.358, 0.2234, 0.9605], ["O", 0.0347, 0.8542, 0.7955], ["O", 0.5685, 0.533, 0.6425], ["O", 0.7546, 0.7566, 0.6847], ["O", 0.6499, 0.3092, 0.9641], ["O", 0.7997, 0.3633, 0.8052], ["Al", 0.395, 0.8393, 0.6615], ["N", 0.7834, 0.0977, 0.8135], ["Al", 0.3503, 0.5326, 0.7392], ["Al", 0.7714, 0.4668, 0.7781], ["Si", 0.5221, 0.1503, 0.7768], ["N", 0.0, 0.2669, 0.6873], ["O", 0.848, 0.7129, 0.9639], ["Al", 0.2945, 0.8676, 0.9435], ["O", 0.2098, 0.3115, 0.8578], ["O", 0.1583, 0.3093, 0.9625], ["Al", 0.0294, 0.3313, 0.9456], ["O", 0.4969, 0.9427, 0.7246], ["Si", 0.7883, 0.4007, 0.7105], ["Al", 0.8192, 0.1329, 0.851], ["Al", 0.5322, 0.3507, 0.9442], ["N", 0.6752, 0.3406, 0.6437], ["O", 0.9603, 0.4708, 0.7073], ["Si", 0.3032, 0.5257, 0.6626], ["Al", 0.7235, 0.9254, 0.796], ["Al", 0.6748, 0.1005, 0.7285], ["O", 0.4687, 0.2886, 0.6873], ["O", 0.6412, 0.8563, 0.9623], ["O", 0.1784, 0.8059, 0.7482], ["O", 0.4931, 0.6912, 0.7296], ["O", 0.2919, 0.855, 0.6896], ["Al", 0.1851, 0.1732, 0.9469], ["Al", 0.0143, 0.7836, 0.7599], ["Si", 0.277, 0.6785, 0.8384], ["Al", 0.4995, 0.4162, 0.7926], ["O", 0.1397, 0.8044, 0.963], ["O", 0.558, 0.5106, 0.9612], ["Al", 0.9199, 0.1273, 0.6624], ["O", 0.6798, 0.5486, 0.7997], ["N", 0.0583, 0.3435, 0.9082], ["Al", 0.7931, 0.3118, 0.9481], ["Al", 0.0105, 0.8381, 0.9444], ["N", 0.3781, 0.6134, 0.8264], ["Al", 0.3274, 0.9452, 0.7267], ["O", 0.654, 0.7203, 0.9158], ["O", 0.2529, 0.0323, 0.7034], ["O", 0.7038, 0.8147, 0.6386], ["N", 0.1953, 0.7208, 0.8138], ["N", 0.8799, 0.9796, 0.7727], ["Si", 0.563, 0.8417, 0.7154], ["Al", 0.3177, 0.4973, 0.8588], ["Si", 0.8074, 0.2232, 0.7892], ["O", 0.0204, 0.8285, 0.678], ["Al", 0.2531, 0.8971, 0.8745], ["O", 0.8861, 0.6165, 0.8329], ["O", 0.2189, 0.2434, 0.6876], ["O", 0.7775, 0.2988, 0.911], ["O", 0.3538, 0.7303, 0.9553], ["Al", 0.1274, 0.3799, 0.7704], ["N", 0.985, 0.4771, 0.6481], ["N", 0.2638, 0.5882, 0.7689], ["N", 0.6716, 0.1526, 0.7656], ["O", 0.0832, 0.8075, 0.8598], ["O", 0.9674, 0.6156, 0.7751], ["O", 0.4459, 0.5214, 0.7742], ["Al", 0.9749, 0.9724, 0.8037], ["Al", 0.1626, 0.6743, 0.7746], ["Si", 0.1094, 0.2436, 0.7105], ["O", 0.2141, 0.8199, 0.6423], ["O", 0.9705, 0.4526, 0.9592], ["O", 0.6834, 0.483, 0.9206], ["O", 0.1992, 0.5369, 0.6855], ["N", 0.2695, 0.0774, 0.6508], ["O", 0.3938, 0.0658, 0.7555], ["O", 0.3612, 0.6754, 0.6422], ["Al", 0.592, 0.4201, 0.6667], ["O", 0.606, 0.8137, 0.8674], ["Al", 0.5233, 0.1462, 0.8459], ["O", 0.6174, 0.0587, 0.8646], ["Si", 0.0308, 0.4343, 0.6801], ["Si", 0.613, 0.6828, 0.883], ["Al", 0.8668, 0.8265, 0.6538], ["Si", 0.8759, 0.9624, 0.7375], ["Al", 0.8648, 0.7056, 0.701], ["O", 0.9243, 0.0971, 0.8723], ["O", 0.6444, 0.3236, 0.8572], ["O", 0.9049, 0.8057, 0.7343], ["Al", 0.084, 0.2183, 0.8869], ["O", 0.8616, 0.6733, 0.6379], ["O", 0.5337, 0.8203, 0.6803], ["O", 0.5151, 0.0117, 0.6457], ["O", 0.4771, 0.9799, 0.9596], ["Al", 0.6716, 0.3622, 0.8951], ["O", 0.851, 0.195, 0.96], ["O", 0.4351, 0.5501, 0.6813], ["N", 0.7674, 0.5188, 0.6883], ["O", 0.2239, 0.3949, 0.6413], ["Al", 0.916, 0.6883, 0.8786], ["O", 0.7634, 0.445, 0.7416]]}, "structure_after_r2scan": {"lattice_angstrom": [[9.567, 5.524, 0.0], [-9.567, 5.524, 0.0], [0.0, 0.0, 46.466]], "sites_fractional": [["Ga", 0.0018, 0.4912, 0.6076], ["Ga", 0.1683, 0.8266, 0.6041], ["Ga", 0.9983, 0.0056, 0.6035], ["Ga", 0.1766, 0.34, 0.6035], ["Ga", 0.3343, 0.664, 0.6016], ["Ga", 0.318, 0.144, 0.6109], ["Ga", 0.508, 0.4987, 0.6038], ["Ga", 0.6679, 0.8292, 0.6009], ["Ga", 0.5003, 0.0007, 0.6046], ["Ga", 0.6609, 0.3299, 0.6036], ["Ga", 0.8346, 0.664, 0.5987], ["Ga", 0.8268, 0.1638, 0.6024], ["N", 0.1635, 0.6581, 0.5902], ["N", 0.3328, 0.9957, 0.5906], ["N", 0.1684, 0.1671, 0.5921], ["N", 0.3429, 0.5031, 0.589], ["N", 0.5011, 0.8345, 0.5902], ["N", 0.4872, 0.3208, 0.5919], ["N", 0.6678, 0.6632, 0.5871], ["N", 0.8324, 0.0005, 0.5889], ["N", 0.663, 0.1644, 0.5893], ["N", 0.8361, 0.4947, 0.5896], ["N", 0.0057, 0.8398, 0.5905], ["N", 0.0015, 0.328, 0.591], ["Ga", 0.1651, 0.6649, 0.5483], ["Ga", 0.3338, 0.001, 0.5488], ["Ga", 0.1684, 0.1672, 0.5491], ["Ga", 0.3353, 0.5005, 0.5476], ["Ga", 0.5, 0.8344, 0.548], ["Ga", 0.4969, 0.3306, 0.5494], ["Ga", 0.6658, 0.6654, 0.5465], ["Ga", 0.8337, 0.0006, 0.5474], ["Ga", 0.6657, 0.1663, 0.5478], ["Ga", 0.8341, 0.4979, 0.548], ["Ga", 0.002, 0.8354, 0.548], ["Ga", 0.0005, 0.3335, 0.5486], ["N", 0.0, 0.5, 0.5342], ["N", 0.1667, 0.8333, 0.5342], ["N", 0.0, 0.0, 0.5342], ["N", 0.1667, 0.3333, 0.5342], ["N", 0.3333, 0.6667, 0.5342], ["N", 0.3333, 0.1667, 0.5342], ["N", 0.5, 0.5, 0.5342], ["N", 0.6667, 0.8333, 0.5342], ["N", 0.5, 0.0, 0.5342], ["N", 0.6667, 0.3333, 0.5342], ["N", 0.8333, 0.6667, 0.5342], ["N", 0.8333, 0.1667, 0.5342], ["Ga", 0.0, 0.5, 0.492], ["Ga", 0.1667, 0.8333, 0.492], ["Ga", 0.0, 0.0, 0.492], ["Ga", 0.1667, 0.3333, 0.492], ["Ga", 0.3333, 0.6667, 0.492], ["Ga", 0.3333, 0.1667, 0.492], ["Ga", 0.5, 0.5, 0.492], ["Ga", 0.6667, 0.8333, 0.492], ["Ga", 0.5, 0.0, 0.492], ["Ga", 0.6667, 0.3333, 0.492], ["Ga", 0.8333, 0.6667, 0.492], ["Ga", 0.8333, 0.1667, 0.492], ["N", 0.1667, 0.6667, 0.4783], ["N", 0.3333, 1.0, 0.4783], ["N", 0.1667, 0.1667, 0.4783], ["N", 0.3333, 0.5, 0.4783], ["N", 0.5, 0.8333, 0.4783], ["N", 0.5, 0.3333, 0.4783], ["N", 0.6667, 0.6667, 0.4783], ["N", 0.8333, 1.0, 0.4783], ["N", 0.6667, 0.1667, 0.4783], ["N", 0.8333, 0.5, 0.4783], ["N", 0.0, 0.8333, 0.4783], ["N", 1.0, 0.3333, 0.4783], ["Ga", 0.1667, 0.6667, 0.4361], ["Ga", 0.3333, 1.0, 0.4361], ["Ga", 0.1667, 0.1667, 0.4361], ["Ga", 0.3333, 0.5, 0.4361], ["Ga", 0.5, 0.8333, 0.4361], ["Ga", 0.5, 0.3333, 0.4361], ["Ga", 0.6667, 0.6667, 0.4361], ["Ga", 0.8333, 1.0, 0.4361], ["Ga", 0.6667, 0.1667, 0.4361], ["Ga", 0.8333, 0.5, 0.4361], ["Ga", 0.0, 0.8333, 0.4361], ["Ga", 1.0, 0.3333, 0.4361], ["N", 0.0, 0.5, 0.4224], ["N", 0.1667, 0.8333, 0.4224], ["N", 0.0, 0.0, 0.4224], ["N", 0.1667, 0.3333, 0.4224], ["N", 0.3333, 0.6667, 0.4224], ["N", 0.3333, 0.1667, 0.4224], ["N", 0.5, 0.5, 0.4224], ["N", 0.6667, 0.8333, 0.4224], ["N", 0.5, 0.0, 0.4224], ["N", 0.6667, 0.3333, 0.4224], ["N", 0.8333, 0.6667, 0.4224], ["N", 0.8333, 0.1667, 0.4224], ["Ga", 0.0, 0.5, 0.3803], ["Ga", 0.1667, 0.8333, 0.3803], ["Ga", 0.0, 0.0, 0.3803], ["Ga", 0.1667, 0.3333, 0.3803], ["Ga", 0.3333, 0.6667, 0.3803], ["Ga", 0.3333, 0.1667, 0.3803], ["Ga", 0.5, 0.5, 0.3803], ["Ga", 0.6667, 0.8333, 0.3803], ["Ga", 0.5, 0.0, 0.3803], ["Ga", 0.6667, 0.3333, 0.3803], ["Ga", 0.8333, 0.6667, 0.3803], ["Ga", 0.8333, 0.1667, 0.3803], ["N", 0.1667, 0.6667, 0.3665], ["N", 0.3333, 1.0, 0.3665], ["N", 0.1667, 0.1667, 0.3665], ["N", 0.3333, 0.5, 0.3665], ["N", 0.5, 0.8333, 0.3665], ["N", 0.5, 0.3333, 0.3665], ["N", 0.6667, 0.6667, 0.3665], ["N", 0.8333, 1.0, 0.3665], ["N", 0.6667, 0.1667, 0.3665], ["N", 0.8333, 0.5, 0.3665], ["N", 0.0, 0.8333, 0.3665], ["N", 1.0, 0.3333, 0.3665], ["H", 0.3333, 1.0, 0.3445], ["H", 0.1667, 0.1667, 0.3445], ["H", 0.3333, 0.5, 0.3445], ["H", 0.5, 0.8333, 0.3445], ["H", 0.6667, 0.6667, 0.3445], ["H", 0.6667, 0.1667, 0.3445], ["H", 0.8333, 0.5, 0.3445], ["H", 0.0, 0.8333, 0.3445], ["H", 1.0, 0.3333, 0.3445], ["Ga", 0.9964, 0.4986, 0.9987], ["Ga", 0.1586, 0.8309, 0.0022], ["Ga", 0.0047, 0.9995, 0.9972], ["Ga", 0.1685, 0.3338, 0.0023], ["Ga", 0.3339, 0.6737, 0.9981], ["Ga", 0.3347, 0.1742, 1.0], ["Ga", 0.5077, 0.5062, 0.9987], ["Ga", 0.6667, 0.8392, 0.0005], ["Ga", 0.4979, 0.0028, 0.0006], ["Ga", 0.6636, 0.3337, 0.0033], ["Ga", 0.8329, 0.673, 0.0013], ["Ga", 0.8365, 0.1666, 0.9996], ["N", 0.1651, 0.6635, 0.013], ["N", 0.331, 0.0031, 0.0128], ["N", 0.1684, 0.1686, 0.0148], ["N", 0.3378, 0.5072, 0.0114], ["N", 0.4967, 0.8359, 0.0142], ["N", 0.4998, 0.3373, 0.015], ["N", 0.6663, 0.6734, 0.0143], ["N", 0.8375, 0.0022, 0.0128], ["N", 0.6674, 0.1653, 0.0138], ["N", 0.8334, 0.503, 0.0135], ["N", 0.9987, 0.8351, 0.0157], ["N", 0.001, 0.3356, 0.0141], ["Ga", 0.1665, 0.6653, 0.0555], ["Ga", 0.3331, 0.0011, 0.0556], ["Ga", 0.1663, 0.1658, 0.056], ["Ga", 0.3348, 0.5018, 0.055], ["Ga", 0.4994, 0.8332, 0.056], ["Ga", 0.4992, 0.3339, 0.0564], ["Ga", 0.6665, 0.6676, 0.0559], ["Ga", 0.8349, 0.0004, 0.0551], ["Ga", 0.6671, 0.1657, 0.056], ["Ga", 0.8344, 0.5013, 0.0558], ["Ga", 0.9996, 0.8343, 0.0565], ["Ga", 0.9998, 0.3336, 0.0559], ["N", 0.0, 0.5, 0.0697], ["N", 0.1667, 0.8333, 0.0697], ["N", 0.0, 0.0, 0.0697], ["N", 0.1667, 0.3333, 0.0697], ["N", 0.3333, 0.6667, 0.0697], ["N", 0.3333, 0.1667, 0.0697], ["N", 0.5, 0.5, 0.0697], ["N", 0.6667, 0.8333, 0.0697], ["N", 0.5, 0.0, 0.0697], ["N", 0.6667, 0.3333, 0.0697], ["N", 0.8333, 0.6667, 0.0697], ["N", 0.8333, 0.1667, 0.0697], ["Ga", 0.0, 0.5, 0.1118], ["Ga", 0.1667, 0.8333, 0.1118], ["Ga", 0.0, 0.0, 0.1118], ["Ga", 0.1667, 0.3333, 0.1118], ["Ga", 0.3333, 0.6667, 0.1118], ["Ga", 0.3333, 0.1667, 0.1118], ["Ga", 0.5, 0.5, 0.1118], ["Ga", 0.6667, 0.8333, 0.1118], ["Ga", 0.5, 0.0, 0.1118], ["Ga", 0.6667, 0.3333, 0.1118], ["Ga", 0.8333, 0.6667, 0.1118], ["Ga", 0.8333, 0.1667, 0.1118], ["N", 0.1667, 0.6667, 0.1256], ["N", 0.3333, 1.0, 0.1256], ["N", 0.1667, 0.1667, 0.1256], ["N", 0.3333, 0.5, 0.1256], ["N", 0.5, 0.8333, 0.1256], ["N", 0.5, 0.3333, 0.1256], ["N", 0.6667, 0.6667, 0.1256], ["N", 0.8333, 1.0, 0.1256], ["N", 0.6667, 0.1667, 0.1256], ["N", 0.8333, 0.5, 0.1256], ["N", 0.0, 0.8333, 0.1256], ["N", 1.0, 0.3333, 0.1256], ["Ga", 0.1667, 0.6667, 0.1677], ["Ga", 0.3333, 1.0, 0.1677], ["Ga", 0.1667, 0.1667, 0.1677], ["Ga", 0.3333, 0.5, 0.1677], ["Ga", 0.5, 0.8333, 0.1677], ["Ga", 0.5, 0.3333, 0.1677], ["Ga", 0.6667, 0.6667, 0.1677], ["Ga", 0.8333, 1.0, 0.1677], ["Ga", 0.6667, 0.1667, 0.1677], ["Ga", 0.8333, 0.5, 0.1677], ["Ga", 0.0, 0.8333, 0.1677], ["Ga", 1.0, 0.3333, 0.1677], ["N", 0.0, 0.5, 0.1815], ["N", 0.1667, 0.8333, 0.1815], ["N", 0.0, 0.0, 0.1815], ["N", 0.1667, 0.3333, 0.1815], ["N", 0.3333, 0.6667, 0.1815], ["N", 0.3333, 0.1667, 0.1815], ["N", 0.5, 0.5, 0.1815], ["N", 0.6667, 0.8333, 0.1815], ["N", 0.5, 0.0, 0.1815], ["N", 0.6667, 0.3333, 0.1815], ["N", 0.8333, 0.6667, 0.1815], ["N", 0.8333, 0.1667, 0.1815], ["Ga", 0.0, 0.5, 0.2236], ["Ga", 0.1667, 0.8333, 0.2236], ["Ga", 0.0, 0.0, 0.2236], ["Ga", 0.1667, 0.3333, 0.2236], ["Ga", 0.3333, 0.6667, 0.2236], ["Ga", 0.3333, 0.1667, 0.2236], ["Ga", 0.5, 0.5, 0.2236], ["Ga", 0.6667, 0.8333, 0.2236], ["Ga", 0.5, 0.0, 0.2236], ["Ga", 0.6667, 0.3333, 0.2236], ["Ga", 0.8333, 0.6667, 0.2236], ["Ga", 0.8333, 0.1667, 0.2236], ["N", 0.1667, 0.6667, 0.2374], ["N", 0.3333, 1.0, 0.2374], ["N", 0.1667, 0.1667, 0.2374], ["N", 0.3333, 0.5, 0.2374], ["N", 0.5, 0.8333, 0.2374], ["N", 0.5, 0.3333, 0.2374], ["N", 0.6667, 0.6667, 0.2374], ["N", 0.8333, 1.0, 0.2374], ["N", 0.6667, 0.1667, 0.2374], ["N", 0.8333, 0.5, 0.2374], ["N", 0.0, 0.8333, 0.2374], ["N", 1.0, 0.3333, 0.2374], ["H", 0.3333, 1.0, 0.2593], ["H", 0.1667, 0.1667, 0.2593], ["H", 0.3333, 0.5, 0.2593], ["H", 0.5, 0.8333, 0.2593], ["H", 0.6667, 0.6667, 0.2593], ["H", 0.6667, 0.1667, 0.2593], ["H", 0.8333, 0.5, 0.2593], ["H", 0.0, 0.8333, 0.2593], ["H", 1.0, 0.3333, 0.2593], ["Al", 0.6564, 0.1761, 0.6609], ["N", 0.1824, 0.3534, 0.7372], ["O", 0.1933, 0.1731, 0.9082], ["O", 0.1695, 0.5572, 0.8657], ["O", 0.7878, 0.84, 0.8209], ["O", 0.3464, 0.0718, 0.8656], ["O", 0.1421, 0.3184, 0.8029], ["O", 0.4973, 0.8804, 0.9123], ["Al", 0.0383, 0.7493, 0.8227], ["O", 0.4388, 0.5365, 0.8813], ["Al", 0.9446, 0.3928, 0.8883], ["Si", 0.1989, 0.2474, 0.8243], ["O", 0.9301, 0.3034, 0.771], ["Si", 0.5109, 0.8559, 0.9464], ["O", 0.9987, 0.0724, 0.7214], ["Al", 0.7255, 0.6422, 0.9348], ["Si", 0.3934, 0.6328, 0.7925], ["O", 0.4742, 0.0991, 0.8107], ["N", 0.6927, 0.2219, 0.6998], ["O", 0.8777, 0.3125, 0.8546], ["O", 0.7889, 0.1416, 0.6427], ["O", 0.0969, 0.0819, 0.8248], ["Si", 0.2986, 0.1659, 0.682], ["Al", 0.8364, 0.5095, 0.6529], ["O", 0.3652, 0.3101, 0.8198], ["Al", 0.7388, 0.6666, 0.8267], ["O", 0.4892, 0.244, 0.9114], ["Si", 0.1852, 0.907, 0.6704], ["O", 0.8731, 0.5084, 0.8793], ["N", 0.2355, 0.9301, 0.9134], ["Al", 0.3203, 0.1183, 0.9015], ["O", 0.712, 0.6538, 0.8656], ["Al", 0.5794, 0.6888, 0.6656], ["N", 0.0504, 0.0042, 0.9589], ["O", 0.5308, 0.7873, 0.7901], ["O", 0.9554, 0.0063, 0.645], ["Si", 0.5123, 0.8915, 0.877], ["N", 0.7166, 0.9547, 0.7226], ["O", 0.906, 0.7438, 0.9124], ["O", 0.5456, 0.3121, 0.7764], ["Al", 0.8076, 0.4188, 0.8417], ["O", 0.348, 0.8219, 0.8634], ["O", 0.3539, 0.2254, 0.9603], ["O", 0.0168, 0.8499, 0.7957], ["O", 0.5615, 0.5284, 0.6423], ["O", 0.7442, 0.7515, 0.6849], ["O", 0.6471, 0.3092, 0.9636], ["O", 0.7815, 0.3573, 0.8053], ["Al", 0.3823, 0.8331, 0.6619], ["N", 0.7648, 0.0911, 0.8141], ["Al", 0.3318, 0.5279, 0.7409], ["Al", 0.7524, 0.4588, 0.778], ["Si", 0.5035, 0.1442, 0.7768], ["N", 0.9907, 0.2621, 0.6872], ["O", 0.8499, 0.712, 0.9631], ["Al", 0.2891, 0.8645, 0.9431], ["O", 0.1909, 0.3044, 0.8577], ["O", 0.1521, 0.3077, 0.9624], ["Al", 0.0248, 0.3305, 0.945], ["O", 0.4805, 0.9371, 0.7247], ["Si", 0.777, 0.3951, 0.7105], ["Al", 0.8054, 0.1278, 0.8514], ["Al", 0.5292, 0.3526, 0.9438], ["N", 0.6684, 0.3362, 0.6436], ["O", 0.9492, 0.4659, 0.7069], ["Si", 0.2943, 0.5203, 0.6628], ["Al", 0.7035, 0.9181, 0.7968], ["Al", 0.659, 0.0945, 0.7288], ["O", 0.4576, 0.2816, 0.6864], ["O", 0.6404, 0.8622, 0.962], ["O", 0.1602, 0.7979, 0.7487], ["O", 0.4726, 0.6845, 0.73], ["O", 0.2763, 0.8446, 0.69], ["Al", 0.1803, 0.1731, 0.9467], ["Al", 0.9964, 0.7773, 0.7606], ["Si", 0.2514, 0.6693, 0.8393], ["Al", 0.4815, 0.409, 0.7929], ["O", 0.1354, 0.7975, 0.963], ["O", 0.5589, 0.5114, 0.961], ["Al", 0.9127, 0.1236, 0.6623], ["O", 0.6618, 0.5411, 0.7998], ["N", 0.0541, 0.3428, 0.9077], ["Al", 0.7896, 0.3108, 0.9475], ["Al", 0.0143, 0.8386, 0.9424], ["N", 0.352, 0.6031, 0.8281], ["Al", 0.3103, 0.9361, 0.7273], ["O", 0.6406, 0.7145, 0.916], ["O", 0.241, 0.025, 0.7028], ["O", 0.6946, 0.8097, 0.6387], ["N", 0.1749, 0.7158, 0.8146], ["N", 0.8589, 0.9711, 0.7731], ["Si", 0.5461, 0.8353, 0.7159], ["Al", 0.2909, 0.4892, 0.8607], ["Si", 0.7885, 0.2152, 0.7894], ["O", 0.0086, 0.8222, 0.6783], ["Al", 0.2332, 0.8913, 0.8751], ["O", 0.8675, 0.6135, 0.8338], ["O", 0.2071, 0.2364, 0.6887], ["O", 0.7756, 0.2985, 0.9105], ["O", 0.3506, 0.7263, 0.9558], ["Al", 0.1081, 0.3721, 0.7709], ["N", 0.9773, 0.4736, 0.6481], ["N", 0.2439, 0.5811, 0.7703], ["N", 0.6525, 0.1457, 0.7658], ["O", 0.064, 0.8043, 0.8605], ["O", 0.9486, 0.6096, 0.7758], ["O", 0.4268, 0.5159, 0.7757], ["Al", 0.9555, 0.9665, 0.8041], ["Al", 0.1423, 0.6667, 0.7755], ["Si", 0.0966, 0.2376, 0.7113], ["O", 0.2072, 0.8171, 0.6424], ["O", 0.9672, 0.452, 0.9589], ["O", 0.6742, 0.4792, 0.9193], ["O", 0.1899, 0.5314, 0.6855], ["N", 0.2579, 0.072, 0.6505], ["O", 0.375, 0.0595, 0.7555], ["O", 0.3522, 0.6701, 0.6422], ["Al", 0.5826, 0.4142, 0.6666], ["O", 0.5851, 0.8043, 0.8676], ["Al", 0.5072, 0.1397, 0.8459], ["O", 0.5981, 0.0508, 0.8646], ["Si", 0.0213, 0.4287, 0.6802], ["Si", 0.5904, 0.6732, 0.8837], ["Al", 0.8579, 0.8215, 0.6543], ["Si", 0.8583, 0.9577, 0.7381], ["Al", 0.8526, 0.6999, 0.7016], ["O", 0.9082, 0.0903, 0.8732], ["O", 0.6308, 0.3163, 0.8573], ["O", 0.8896, 0.7989, 0.7347], ["Al", 0.0698, 0.21, 0.8871], ["O", 0.8546, 0.6699, 0.6379], ["O", 0.52, 0.8133, 0.6807], ["O", 0.5066, 0.0064, 0.6459], ["O", 0.4693, 0.9765, 0.9594], ["Al", 0.6639, 0.3547, 0.8949], ["O", 0.8478, 0.1948, 0.9597], ["O", 0.4268, 0.5442, 0.681], ["N", 0.7564, 0.5138, 0.6882], ["O", 0.2166, 0.3899, 0.6413], ["Al", 0.8949, 0.6802, 0.8774], ["O", 0.7508, 0.4401, 0.7414]]}, "definitions": "The barrier for holes is the channel's valence edge less the insulator's, and that for electrons is the insulator's conduction edge less the channel's. By our own rule, the glass's valence edge passes over one filled level for every 20 anions, which in oxides usually puts it 0.2 to 0.7 eV under the highest, and with nitrogen can put it further. Its conduction edge passes over up to as many empty levels that are spread over fewer than ten atoms.", "run_times": ["r²SCAN and HSE06 on the channel's crystal (4 atoms): 11 s on 16 vCPUs (Intel Xeon).", "melt, quench and vibrations of the glass with PET-MAD, 6 runs (125 atoms): 2,406 to 3,298 s each on 4 vCPUs (AMD EPYC).", "r²SCAN relaxation of the glass in the DFT code, 6 runs (125 atoms): 117 to 375 s each on 16 vCPUs (AMD EPYC, Intel Xeon).", "levels of the glass in the DFT code, once with HSE06 and twice with dielectric-dependent PBE0, 6 runs (125 atoms): 243 to 320 s each on 16 vCPUs (AMD EPYC, Intel Xeon).", "melt and quench of the insulator on the channel with PET-MAD, 10 runs (309 atoms): 877 to 7,105 s each on 16 vCPUs (AMD EPYC, Intel Xeon).", "r²SCAN relaxation of the stack in the DFT code, 10 runs (399 atoms): 389 to 1,146 s each on 16 vCPUs (AMD EPYC, Intel Xeon)."]}